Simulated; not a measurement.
{"formula": "CaPtP", "space_group": "I4_1md", "property": "Bader charges", "method": {"name": "r²SCAN, with Bader's analysis of the density", "program": "our DFT code", "known_error": "In our tests on over 100 crystals, our DFT code's and VASP's mean charges of an element differed by 0.01 e in the median, and by about 0.3 e at most, in perchlorates, where our DFT code's match a calculation with all the electrons."}, "notes": ["A Bader charge is not an oxidation state: in a salt it's usually smaller, and in an alloy it also counts how the atoms share the space.", "Our own script averages the atoms' charges, and gives any maximum of the density on a bond between two like atoms of a non-metal or metalloid to those atoms.", "Electrons between the atoms, as in an electride, count as an atom's unless the density has a maximum there.", "The values leave out spin–orbit coupling."], "caution": "The crystal's structure or ground state is in some doubt; see the notes after the results.", "values": {"mean_charges_e": {"Ca": 1.46, "Pt": -0.9, "P": -0.55}, "mean_basin_volumes_Å3": {"Ca": 12.9, "Pt": 25.0, "P": 20.7}}, "structure": {"cell": {"a": 4.063, "c": 14.188}, "sites": [["Ca", "4a", 0, 0, 0], ["Pt", "4a", 0, 0, 0.4154], ["P", "4a", 0, 0, 0.581]], "relaxed_in": "r²SCAN", "starting_structure": "a calculated one from the Alexandria database"}, "ground_state": {"method": "r²SCAN", "program": "our DFT code", "energy_above_hull_meV_per_atom": 16, "magnetic_order": "none"}, "notes_on_the_results": {"notes": ["The remaining notes are on the crystal's structure and ground state.", "The crystal lies 16 meV per atom above another structure of this formula, one from the Materials Project in space group Pmc2_1."]}, "run_times": {"this_property": ["Our DFT code, r²SCAN single point with Bader charges (6 atoms, 800 k-points): 41 s on 4 vCPUs (Intel Xeon)."]}}